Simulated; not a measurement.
{"material": "amorphous Cu₇₄Ti₂₆", "nominal_atomic_percent": {"Cu": 74.0, "Ti": 26.0}, "how_its_cells_were_made": "The learned potential PET-MAD-S 1.6 cooled 6 melts of about 100 atoms (starting temperature 1400 to 1600 K) at 11 to 35 K/ps, with its pressure corrected to DFT's, to 45% of their starting temperature, and then to 300 K in a few ps. VASP, in r²SCAN at one k-point, without spin, then relaxed each glass's atoms and volume at 0 K. So fast a quench leaves more disorder than a real glass has, and the composition may really crystallise or unmix.", "cells": 6, "density": {"method": "The volume that VASP's r²SCAN gave after the learned potential's quench.", "known_error": "Against 31 measured amorphous metals it was 3% high on average, and its root-mean-square error in a change was 9%.", "g_per_cm3": 7.56}, "resistivity": {"method": "Calculated by the Kubo–Greenwood formula, in r²SCAN without spin, by our plane-wave PAW DFT code, at 500 eV on a shifted 3×3×3 mesh. The formula's delta function is broadened to a half-width of 0.1 eV at 1/e of its height. The cells' conductivities are averaged over the axes and then over the cells. The structure is VASP's relaxed one, with no thermal motion, so the temperature enters only by the Fermi function. Spin–orbit coupling, localisation beyond the cell, and a real sample's impurities, voids and surfaces are left out.", "known_error": "It narrowly missed our bar on 93 measured amorphous metals with under 40% of Mn, Fe and Co. It was about 10% low on average, and the root-mean-square error of the logarithm was 26% (32% among films), against 53% for one constant. By a split made afterwards, the 71 that are based on transition metals give 21% against 28%, with 83% of clearly different pairs in the right order, where our bar is 85%. All ten that measure over 300 µΩ cm came out at 0.4 to 0.7 of that. Only one of the 93 held nitrogen, and none was a boride or phosphide of an early transition metal.", "numerical_tests": "In tests on other cells, a 4×4×4 mesh moved seven resistivities by −2 to +7%. In PBEsol, 200 atoms moved three glasses' by about 1%, and raised a better conductor's by 19%. Our own sum on VASP's matrix elements agreed within 3% in three cells, in r²SCAN and PBEsol.", "cautions": ["Some of these results are doubtful; see the notes after them."], "at_300_k_microohm_cm": 166.0, "its_standard_error_over_the_cells": 7.0, "by_cell_microohm_cm": {"1": 168.0, "2": 153.0, "3": 173.0, "4": 148.0, "5": 165.0, "6": 194.0}, "at_other_broadenings_microohm_cm": {"0.05 eV": 172.0, "0.2 eV": 161.0, "0.4 eV": 156.0}, "notes_on_the_results": {"cautions": ["In cell 3, Bragg reflections are stronger than in most of our glasses, and such partial order can lower the resistivity.", "Among the checked alloys that were calculated at 100 to 200 µΩ cm, one constant did as well as this method (22%), so a small difference from another such alloy may not be real."]}}, "thermal_conductivity": {"method": "The electrons' part is from the same Kubo–Greenwood sums, in r²SCAN without spin, by our plane-wave PAW DFT code. The vibrations' part is by the harmonic theory of Allen and Feldman, in r²SCAN without spin, by our plane-wave PAW DFT code. That relaxed the atoms of cells 1 and 2 again, and found the force constants by perturbation theory, at 500 eV and Γ with the levels smeared by 0.2 eV. They were interpolated to 4×4×4 wavevectors, and the theory's delta function was given a standard deviation of 0.57 meV. The structure is frozen at every temperature. Anharmonicity and the long free paths of sound waves are left out.", "known_error": "It failed our check on 17 totals from laboratories, with a root-mean-square error of the logarithm of 44%, against 42% for a guess from one resistivity for all. Without one paper's three Fe–Sn films, whose values are indirect, those are 27 and 39%. By a split made afterwards, the seven non-magnetic ones, all bulk glasses of Zr or Pd, give 9 and 15%, but are too few to judge by. The electrons' part has the resistivity's error. In five non-magnetic glasses the vibrations' part was 0.4 to 0.8 of what the measured total leaves after the Wiedemann–Franz law. Only room temperature was compared.", "cautions": ["Some of these results are doubtful; see the notes after them."], "total_at_300_k_w_per_m_k": 5.27, "electrons_part_at_300_k_w_per_m_k": 4.47, "their_lorenz_number_v2_per_k2": 2.47e-08, "vibrations_part_at_300_k_w_per_m_k": 0.8, "total_by_temperature_w_per_m_k": {"100 K": 2.06, "150 K": 2.92, "200 K": 3.72, "250 K": 4.5, "300 K": 5.27, "400 K": 6.82, "500 K": 8.37, "600 K": 9.94}, "notes_on_the_results": {"cautions": ["In cell 1, some interpolated modes away from Γ are imaginary, and are left out."]}}, "thermopower": {"method": "The same Kubo–Greenwood sums, in r²SCAN without spin, by our plane-wave PAW DFT code.", "known_error": "It isn't converged in the mesh or the broadening, and halving or doubling that flipped its sign in about a third of 270 alloys. In three papers' nine glasses, eight of them based on Ca or Ga, its sign was right, and its root-mean-square error was 4 µV/K, against 6 for guessing zero. It didn't follow their changes with composition.", "at_300_k_microvolt_per_k": 4.4, "its_standard_error_over_the_cells": 1.0, "at_other_broadenings_microvolt_per_k": {"0.05 eV": 2.3, "0.2 eV": 3.2}}, "density_of_states": {"method": "Our sums over the same levels, in r²SCAN without spin, by our plane-wave PAW DFT code, each broadened by exp(−x²/s²) with s = 0.15 eV, and counting both spins.", "known_error": "It wasn't checked against measurements. A measured Sommerfeld coefficient is larger than the bare one, by the electrons' coupling to vibrations and spins.", "at_the_fermi_level_per_ev_and_atom": 0.68, "bare_sommerfeld_coefficient_mj_per_k2_and_mole_of_atoms": 1.6, "by_depth_below_the_fermi_level_per_ev_and_atom": {"0.5 eV": 0.64, "1 eV": 0.57, "1.5 eV": 0.51, "2 eV": 1.08, "2.5 eV": 2.74, "3 eV": 2.76, "3.5 eV": 2.65, "4 eV": 2.81, "4.5 eV": 1.85, "5 eV": 1.13, "5.5 eV": 0.39, "6 eV": 0.22, "6.5 eV": 0.18, "7 eV": 0.14, "7.5 eV": 0.1, "8 eV": 0.1}}, "thermodynamics": {"method": "Our harmonic sums over the modes of cells 1 and 2, in r²SCAN without spin, by our plane-wave PAW DFT code, at constant volume and with no part for electrons or spins.", "known_error": "They weren't checked against measurements. They leave out anharmonicity, expansion, the glass transition and the configurational entropy.", "heat_capacity_j_per_g_k": {"100 K": 0.257, "150 K": 0.33, "200 K": 0.364, "250 K": 0.383, "300 K": 0.393, "400 K": 0.404, "500 K": 0.41, "600 K": 0.413}, "vibrational_entropy_at_300_k_j_per_k_and_mole_of_atoms": 33.0, "zero_point_energy_mev_per_atom": 32.1}, "notes_on_the_results": {"remarks": ["1 of the 6 melts showed Bragg peaks at first, and ended amorphous only when cooled again, faster."]}, "run_times": ["r²SCAN ground state and Kubo–Greenwood sums in our DFT code, 6 runs (100 atoms): 237 to 295 s each on 16 vCPUs (AMD EPYC).", "r²SCAN relaxation, perturbation theory and Allen–Feldman sums in our DFT code, 2 runs (100 atoms): 921 to 1,009 s each on 16 vCPUs (AMD EPYC)."]}